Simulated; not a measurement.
{"formula": "SrFe4Ge6", "space_group": "I-42m", "property": "Bader charges", "method": {"name": "r²SCAN, with Bader's analysis of the density", "program": "our DFT code", "known_error": "In our tests on over 100 crystals, our DFT code's and VASP's mean charges of an element differed by 0.01 e in the median, and by about 0.3 e at most, in perchlorates, where our DFT code's match a calculation with all the electrons."}, "notes": ["Sites are numbered by element in the order of the structure's list, and are given only where an element's atoms differ by 0.05 e or more.", "A range is over the atoms of one site, which the magnetic order or its distortion makes unlike.", "A Bader charge is not an oxidation state: in a salt it's usually smaller, and in an alloy it also counts how the atoms share the space.", "Our own script averages the atoms' charges, and gives any maximum of the density on a bond between two like atoms of a non-metal or metalloid to those atoms.", "Electrons between the atoms, as in an electride, count as an atom's unless the density has a maximum there.", "The remaining notes are on the crystal's structure and ground state.", "r²SCAN puts the magnetic metals Cr, Fe and Co too low in energy beside many of their compounds, so one that has been made can seem unstable, most of all where that element is among its competing phases.", "r²SCAN can give a metal moments that are too large, or that the real one lacks, and can choose the wrong order."], "caution": "The crystal's structure or ground state is in some doubt; see the notes after the results.", "structure": {"cell": {"a": 6.393, "c": 8.784}, "sites": [["Sr", "2a", 0, 0, 0], ["Fe", "8i", 0.1541, 0.1541, 0.4131], ["Ge", "4c", 0, 0.5, 0], ["Ge", "8i", 0.1901, 0.1901, 0.6996]], "relaxed_in": "r²SCAN", "starting_structure": "a calculated one from the Alexandria database"}, "values": {"mean_charges_e": {"Sr": 1.31, "Fe": 0.01, "Ge": -0.23}, "charges_of_unlike_sites_e": {"Fe": {"from": -0.02, "to": 0.04}, "Ge1": -0.26, "Ge2": -0.21}, "mean_basin_volumes_Å3": {"Sr": 16.6, "Fe": 12.3, "Ge": 19.0}}, "ground_state": {"method": "r²SCAN", "program": "our DFT code", "energy_above_hull_meV_per_atom": 166, "magnetic_order": "antiferromagnetic"}, "notes_on_the_results": {"notes": ["The remaining notes are on the crystal's structure and ground state.", "In its magnetic order, a distortion strains the crystal by up to 0.4% and shifts atoms by up to 0.04 Å, which is averaged out in the structure that is given."]}, "run_times": {"this_property": ["Our DFT code, r²SCAN single point with Bader charges (22 atoms, 256 k-points, spin-polarised): 1.9 min on 16 vCPUs (AMD EPYC)."]}}